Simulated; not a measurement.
{"fragment": "(CH3)3CNH2", "formula": "C4H11N", "face": "W(110)", "about": "Part of a network of reactions for the thermal atomic layer deposition of W on itself. The slab was cut from the crystal at rev-vdW-DF2's lattice (a = 3.172 Å), and is 6.7 Å thick, with its lowest 50% of atoms held. In rev-vdW-DF2's tests of this slab with Cl, CO and an adatom, a finer k-mesh than the energies' moved an energy of adsorption by up to 0.04 eV (2.1%), a wider cell (where the site was the same) by 0.010 eV (0.5%), and more held layers by 0.02 eV (0.8%), where the percentages are of those energies' mean size.", "method": "Plane-wave PAW DFT. rev-vdW-DF2 made the structures and vibrations, from starts that learned potentials proposed, and r²SCAN+rVV10, optB88-vdW and RPBE are single points on those structures. optB88-vdW is close kin to rev-vdW-DF2, so their agreement shows little, and RPBE has no dispersion, so it binds large fragments too weakly. A star marks what is adsorbed. Each fragment is alone in its cell on a clean face, where a film that grows is crowded and rough. Energies are electronic, with no zero-point energy unless they say so. The slab is W64, with its lowest 32 atoms held, in a cell of 1.14 nm² by 25 Å, with a dipole correction. Its k-mesh is 3×3 for structures and 3×3 for energies, which are extrapolated from a Gaussian smearing of 0.2 eV. Each energy had a search for lower electronic states. rev-vdW-DF2's also tested for a magnet, and the other methods have spin only where it found one. Free molecules and solids were relaxed in rev-vdW-DF2 too, in cells and meshes of their own, and each method has one cutoff for them and the slab. Atoms count as bonded within 1.22 times the sum of their covalent radii plus 0.1 Å, and hollows of different stacking aren't told apart. Wavenumbers are with the slab held still, so by the reduced mass the stretch of a bond to one of its atoms is too low, by up to about half where that atom is much the lighter.", "search": "The learned potential PET-MAD relaxed 112 starts, which were made by docking it at random sites. It then tried 96 changes to the lowest. Another learned potential relaxed 144 more starts. DFT relaxed 4 of the proposed structures.", "known_errors": ["Against 9 binding energies of H, O and small molecules on Ru, Rh and Ir, derived from measurements, the mean absolute error was 0.33 eV (29% of the mean size) in rev-vdW-DF2, 0.49 (43%) in r²SCAN+rVV10, 0.33 (29%) in optB88-vdW and 0.29 (25%) in RPBE. In rev-vdW-DF2, all of them were too strong. RPBE's error is mostly that of NH₃ and two alkanes, which it binds too weakly or not at all. In rev-vdW-DF2, 7 differences between them of over 0.2 eV (0.61 on average) were 25% off, and 100% had the right sign. So rev-vdW-DF2 missed our pass mark (0.2 eV and 25%, with differences under 50% off and 85% right in sign). Trends between faces are barely tested. No measured case had a halogen, a precursor or a large ligand, or was on Mo or a compound.", "A random 75 early fragments were searched again, about three times as hard and from another seed. In rev-vdW-DF2 that found a state over 0.1 eV lower (3% of a mean formation energy) in 6 of them, by at most 0.8 eV. The larger ones among them had had about 50 to 65 starts on PET-MAD, where later ones have 112."], "adsorption_energy_eV": {"reaction": "(CH3)3CNH2(g) → (CH3)3CNH2*", "rev-vdW-DF2": -1.41, "r²SCAN+rVV10": -1.6, "optB88-vdW": -1.46, "RPBE": -0.43, "range": "1.17 eV, 96% of their mean size (0.19 eV without RPBE)", "signs": "agree"}, "formation_energy_eV": {"reaction": "4 CH4(g) + NH3(g) → (CH3)3CNH2* + 4 H2(g)", "rev-vdW-DF2": 1.19, "r²SCAN+rVV10": 1.33, "optB88-vdW": 1.14, "RPBE": 2.9, "range": "1.76 eV, 107% of their mean size (0.19 eV without RPBE)", "signs": "agree"}, "desorption": {"about": "Whole, by detailed balance with an ideal gas, assuming that every collision sticks with no barrier, on 15 sites a nm². It may react sooner. The adsorbate's atoms vibrate harmonically on a rigid slab, with imaginary modes and those under 50 cm⁻¹ raised to that, which understates the entropy of what is loosely bound.", "°C": [200, 300, 400], "rev-vdW-DF2_zero_point_change_on_adsorbing_eV": 0.03, "free_energy_of_adsorption_at_10_Pa_eV": {"rev-vdW-DF2": [-0.12, 0.14, 0.4], "r²SCAN+rVV10": [-0.3, -0.04, 0.21], "optB88-vdW": [-0.17, 0.09, 0.35]}, "log10_rate_constant_per_s": {"rev-vdW-DF2": [2.7, 5.2, 6.9], "r²SCAN+rVV10": [0.7, 3.5, 5.5], "optB88-vdW": [2.2, 4.7, 6.5], "range": [2.0, 1.7, 1.4]}, "unbound_at_this_structure_or_too_weakly_bound_for_a_rate_in": ["RPBE"]}, "in_rev-vdW-DF2": {"bonded": "N to 1 W", "bonds_to_the_slab_Å": {"N14–W(s)": [2.32]}, "own_bonds_Å": {"C1–C5": 1.52, "C5–C6": 1.53, "C5–C10": 1.52, "C5–N14": 1.51}, "bader_charge_e": 0.02, "bader_charges_e": {"C1": 0.01, "C5": 0.31, "C6": 0.02, "C10": 0.01, "N14": -1.02}, "work_function_eV": {"clean": 5.02, "with_it": 3.88}, "d_band_centre_of_the_bonded_atoms_when_clean_eV": 0.0, "largest_move_of_a_slab_atom_Å": 0.13, "wavenumbers_cm-1": "36 40 53 109 123 187 239 286 288 320 354 392 425 505 572 728 848 901 916 919 975 999 1080 1104 1163 1240 1299 1336 1341 1373 1395 1408 1416 1432 1446 1454 1545 2835 2839 2934 2966 2969 3001 3011 3012 3019 3272 3338", "structure_Å": "C1 0.00 0.00 3.43; H2 -1.02 -0.41 3.43; H3 0.56 -0.44 4.27; H4 0.51 -0.33 2.50; C5 0.00 1.52 3.54; C6 -0.63 1.95 4.87; H7 -0.65 3.05 4.96; H8 -1.66 1.57 4.96; H9 -0.05 1.55 5.72; C10 1.41 2.08 3.42; H11 2.03 1.73 4.27; H12 1.91 1.72 2.50; H13 1.42 3.18 3.41; N14 -0.86 2.10 2.44; H15 -1.82 1.76 2.58; H16 -0.90 3.12 2.58; W(s) -0.70 2.00 0.13"}, "run_times": ["a search for a fragment's poses with the learned potential PET-MAD (80 atoms): 362 s on 16 vCPUs (AMD EPYC).", "relaxations with a learned potential, and not DFT (80 atoms): 40 s on one shared H100.", "rev-vdW-DF2 relaxation of a slab, 5 runs (64 to 80 atoms): 78 to 509 s each on 16 vCPUs (AMD EPYC, Intel Xeon).", "rev-vdW-DF2 single point on a slab, with a search for lower electronic states, 3 runs (64 to 80 atoms): 122 to 322 s each on 16 vCPUs (AMD EPYC, Intel Xeon).", "r²SCAN+rVV10 single point on a slab, with a search for lower electronic states, 2 runs (64 to 80 atoms): 146 to 151 s each on 16 vCPUs (AMD EPYC).", "optB88-vdW single point on a slab, with a search for lower electronic states, 2 runs (64 to 80 atoms): 45 to 57 s each on 16 vCPUs (AMD EPYC).", "RPBE single point on a slab, with a search for lower electronic states, 2 runs (64 to 80 atoms): 29 to 123 s each on 16 vCPUs (AMD EPYC, Intel Xeon).", "rev-vdW-DF2 force constants of an adsorbate by finite differences in the DFT code, 3 runs (80 atoms): 992 to 2,230 s each on 16 vCPUs (AMD EPYC, Intel Xeon)."]}